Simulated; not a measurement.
{"formula": "Zr3NbPd2", "space_group": "P4/mmm", "property": "optical response and colour of a metal", "method": {"name": "r²SCAN", "program": "dft", "known_error": "In our tests on 21 metals, its reflectance near 633 nm missed the measured one by 4 percentage points in the median, but by 19 to 28 in copper, TiN and AuAl₂, and in an earlier test by 38 in VN."}, "notes": ["The spectrum is that of independent particles, without local fields or spin–orbit coupling. The free electrons' damping isn't calculated, but taken as 0.1 eV. The transitions between bands are smeared by 0.1 eV, and their lifetimes, which would smooth peaks and dips, are left out.", "A reflectance is a flat surface's at normal incidence, and the colour is that of its mirror reflection in daylight. They and ε are means over polarisations. The film is free-standing and has that mean ε, and the sunlight is AM1.5G. The sphere is far smaller than the wavelength, and a value for a range is a mean over photon energy.", "These are the figures of the magnetic order that is given, and can change much with that order. The plasma energy and colour can be far off if the moments are false.", "The lowest plasmon is taken as the first energy at which ε₁ rises through zero with an ε₂ under 2, or under 5 if that zero is sharp. The strongest peak of energy loss can lie far higher. Over 8 eV ε₁ often grazes zero, so the plasmon can be many eV wide, and another zero could have counted. Its energy hasn't been tested against measurement."], "caution": "The crystal's structure or ground state is in some doubt; see the notes after the results.", "values": {"unscreened_plasma_energy_of_free_electrons_eV": 4.35, "least_unscreened_plasma_energy_over_polarisations_eV": 3.58, "polarisation_of_plasmon_and_onset": "across c", "lowest_plasmon_eV": 11.54, "interband_onset_eV": null, "reflectance_percent": {"450 nm": 51, "550 nm": 60, "633 nm": 64, "650 nm": 65}, "permittivity_at_633_nm": {"ε1": -9.6, "ε2": 17}, "interband_ε2": {"0.5 eV": 101, "0.75 eV": 84, "1 eV": 58, "1.25 eV": 39, "1.5 eV": 29, "2 eV": 17, "3 eV": 11, "5 eV": 11}, "plasmonic_quality_−ε1/ε2_at_633_nm": 0.55, "colour_CIELAB": {"L*": 82, "a*": 0, "b*": 8, "C*": 8}, "sunlight_absorbed_by_an_opaque_piece_percent": 34, "daylight_through_a_10_nm_film_percent": 27, "width_of_hyperbolic_range_eV": 0.0, "absorption_of_a_small_sphere_in_water_um2_per_um3": {"400 to 700 nm": 19, "700 to 1350 nm": 3.6}, "mean_interband_ε2_from_800_to_2500_nm": 60}, "structure": {"cell": {"a": 3.262, "c": 10.81}, "sites": [["Zr", "1a", 0, 0, 0], ["Zr", "2g", 0, 0, 0.3283], ["Nb", "1d", 0.5, 0.5, 0.5], ["Pd", "2h", 0.5, 0.5, 0.1722]], "relaxed_in": "r²SCAN", "starting_structure": "a calculated one from the Alexandria database"}, "ground_state": {"method": "r²SCAN", "program": "dft", "energy_above_hull_meV_per_atom": 83, "magnetic_order": "ferromagnetic", "kind_of_order_is_decided_in_this_method": false}, "notes_on_the_results": {"notes": ["The free electrons' plasma energy is 4.35 eV (4.7 across c and 3.6 along c). The plasmon is given for light polarised across c, where the crystal conducts best. That polarisation's ε₁ first rises through zero at 3.24 eV, but with an ε₂ of 9.3 that is too damped to count as a plasmon. The lowest zero that is sharp, or has little loss, is the plasmon at 11.54 eV.", "For light polarised across c, the ε₂ of the transitions between bands is already over 1 at 0.3 eV, the lowest energy that is looked at, so no onset is given. A clear window, in which it stays under 1 just above the plasmon, is looked for only where the plasmon lies under 5 eV.", "At 633 nm, depending on the polarisation, it reflects 66% across c and 59% along c, a contrast of 7 points.", "The absorption of a small sphere of it in water has no strong, clear peak between 0.5 and 5 eV, but rises to 48 μm² per μm³ by 5 eV. The sphere's plasmon needs ε₁ near −3.5 and a small ε₂.", "From 2.46 eV to 3.24 eV, ε₁ is negative for one polarisation and positive for another, and that is the widest of several such stretches. But to count as hyperbolic it has to be larger in size than ε₂ in both, and no such range is 0.05 eV wide. Within that stretch it comes nearest at 2.76 eV, where ε is −4.9 + 9.7i across c and 3.5 + 13i along c.", "The remaining notes are on the crystal's structure and ground state.", "The magnetic order is undecided, since the lowest states are too close to rank with confidence. DFT often gives a metal weak moments that the real one lacks, so this one's may not be real."]}, "run_times": {"this_property": ["r²SCAN single point with independent-particle optics (6 atoms, 968 k-points, 484-point k-mesh for the optics, 109 bands, k·p interpolation between the k-points, spin-polarised): 2.0 min on 4 vCPUs (Intel Xeon)."]}}